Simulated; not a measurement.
{"reaction": "[MoOF₃(OH)(H₂O)] + e⁻ ⇌ [MoOF₃(OH)(H₂O)]⁻", "what": "Reduction of Mo(VI) with 3 × fluoride, at a net charge of 0, to Mo(V), with no proton", "ligand": {"name": "fluoride", "as_a_neutral_molecule": "HF", "SMILES_without_its_movable_protons,_and_with_its_donors_numbered": "[F-:1]"}, "about": "An equilibrium in water at 25 °C and infinite dilution, of the sort that decides what wet etches, cleans and polishes dissolve and keep in solution. A complex here has one central atom, and is given in its lowest form found, with whatever number of bound waters that has. Ions and ligands are crossed to fill series, so many of these species would really precipitate, polymerise or react further, or form too slowly to be seen, and none of that is considered.", "series": ["Reduction of M(VI) with 3 × fluoride, at a net charge of 0, to M(V), with no proton", "Reduction of Mo(VI) with 3 × L, at a net charge of 0, to Mo(V), with no proton", "Reduction of Mo(VI) with n × fluoride, at a net charge of 0, to Mo(V), with no proton", "Reduction of Mo(VI) with 3 × fluoride, at a net charge of q, to Mo(V), with no proton"], "method": {"solvent": "There are two models of the water, both inside a continuum. The fuller one gives each solute 12 explicit outer waters, beyond any that are bound to its centre. The other has no outer waters. The continuum has no hydrogen bonds, and hydrates small or highly charged ions too weakly, so without outer waters a reaction that neutralises charge is often too favourable by many powers of ten.", "structures": "The learned potential OrbMol-v2, with a cheap continuum and corrections from DFT, searched the number of bound waters, the donors, the protons' places, the shape and the conformation. The lowest forms were then relaxed in B3LYP-D4 by PySCF, in C-PCM water with SMD's radii, with def2-SVP on H to F, def2-TZVP on heavier atoms (less the main groups' f functions), and diffuse functions on N, chalcogens and halogens. They were ranked by their free energy in ωB97M-V, the main method, less 8 kJ/mol for each bound water, which is our estimate of its gain from outer waters. The lowest was given outer waters, as were any close second and any likely form with one or two more bound waters, which may last only among outer ones. The lowest of those was then taken, by that method and the potential's vibrations, or by DFT's own where those were in doubt. It's used in every method. The model with no outer waters uses the form from which that cluster was begun, which needn't be its own lowest. Except under its clusters, a species is described below as it is with no outer waters.", "outer_waters": "The learned potential searched about 250 arrangements of the outer waters on that form, and B3LYP-D4 relaxed the whole of the likeliest cluster in which the solute keeps its protons and ligands. Its vibrations are from one-sided differences of DFT's forces, less the potential's estimate of their anharmonic error. A solute X has the chemical potential of X(H₂O)₁₂, less that of (H₂O)₁₂ at a twelfth of the liquid's concentration. One minimum so stands for the liquid's many arrangements. Bound waters may come off as it relaxes, which leaves more than 12 outer ones, and those further ones are subtracted at water's own chemical potential. The solute's conformation isn't searched again among the waters, so it may keep an inner hydrogen bond that they would really open. A free ligand, or an ion with only water's ligands, usually has the mean of two or three independent searches. Any CCSD(T) value with outer waters is ωB97M-V's, plus what CCSD(T) changes in the reaction without them, in which each proton is for this counted as H₃O⁺ less H₂O. There is none if a species has another form among the waters.", "free_energies": "All methods share the terms for nuclear motion: a rigid rotor with B3LYP-D4's unscaled harmonic vibrations, from differences of its forces, with Grimme's free-rotor entropy for modes under about 100 cm⁻¹. Small imaginary wavenumbers, which waters' nearly free turns often give, count as real. The terms include the spin's multiplicity and the symmetry number, which for a complex and its clusters is that of its donors on the nearest ideal polyhedron, halved if it's chiral and its ligand isn't. A linear complex has the whole molecule's, if that is larger. Other forms, conformers and orbital degeneracy aren't counted. Solutes are at 1 mol/L, and water is the pure liquid.", "stand_ins": "So it searched again, with a closed-shell element standing in for the centre, for the outer waters of [MoOF₃(OH)(H₂O)], and for the forms and outer waters of [MoOF₃(OH)(H₂O)]⁻. DFT relaxed both results with the real element, and the second was taken if it was clearly lower or a new form.", "energies": "Final energies are single points by PySCF, in the def2-TZVPD basis with density fitting, in SMD's continuum of water at 25 °C, with SMD18's radii for Br and I and at least 2 Å for each metal. Elements past Kr have def2's scalar-relativistic core potentials, and there is no other relativity, no spin–orbit coupling and no counterpoise correction. The second continuum is C-PCM, with 1.2 times the van der Waals radii (1.32 Å for H, and at least 2.4 Å for metals) and no surface tensions. The values in a vacuum are on the same structures. There most ions with two or more negative charges don't bind their last electrons, which only the basis holds in. Open shells are unrestricted. Several fillings of the centre's open shell were tried where its levels lie close.", "water": "With outer waters, a water molecule's chemical potential is the step from (H₂O)₁₂ to (H₂O)₁₃, by the means of about 16 searches of each. Without them, it's that of one molecule in the continuum, at 55.34 mol/L.", "protons": "With outer waters, the proton's chemical potential is calculated, as the step from (H₂O)₁₂ to H⁺(H₂O)₁₂. Without them it isn't calculated: its hydration free energy is −1112.5 kJ/mol, which Tissandier and colleagues derived from measurements (as given by Kelly, Cramer and Truhlar, J. Phys. Chem. B 111, 408).", "electrons": "The electron is at the standard hydrogen electrode, with H₂ gas at 1 bar calculated in the same method.", "properties": "Charges, spins and Wiberg's bond orders are of ωB97M-V's orbitals in SMD, in intrinsic atomic orbitals that are built on the free atoms' Hartree–Fock orbitals. The frontier levels are that calculation's too, where the lowest empty one is often a diffuse state, and the dipole is about the centre of mass.", "tests": "Of 464 species that were searched again with twice the starts, 13 came out over 14 kJ/mol lower with outer waters, which is 2.5 powers of ten in a constant, and 13 as much higher. The largest fall was 25 kJ/mol. Of 925 searches of outer waters on ions that had several, 1 ended over 25 kJ/mol above their middle one, or the lower of two. Such a stray is left out, but wouldn't be noticed in a complex with a ligand, which nearly always has only one. In 189 reactions with no outer waters, ωB97M-V/def2-QZVPPD was 2.9 kJ/mol from the main method on average (4.2% of their free energies' mean size). In 189 reactions with no outer waters, ωB97M-V by Psi4 was 0.9 kJ/mol from the main method on average (1.3% of their free energies' mean size).", "runs": "The runs below include those on rival forms, whose warnings needn't apply to the forms that are used."}, "doubts": ["Some of these results are doubtful; see the notes after them."], "results": [{"model": "with 12 outer waters", "equation": "[MoOF₃(OH)(H₂O)] + e⁻ ⇌ [MoOF₃(OH)(H₂O)]⁻", "known_error": "Against 76 potentials that were measured, or follow from measured constants, ωB97M-V's values with 12 outer waters were 0.20 V off on average (34% of their mean size), with a mean error of +0.12. The other methods' average misses were: PBE0-D3(BJ) 0.19, r²SCAN-D4 0.31, CCSD(T) 0.08 (on 12). Between like-charged cases that differ only in the ion or the ligand, the 104 changes were off by 35% of their measured mean size, and 96% of the 83 of 0.2 V or more had the right sign. Within one oxidation state, the 46 changes were off by 14% of their measured mean size, and 100% of the 35 of 0.2 V or more had the right sign. The check of ωB97M-V, whose marks were 0.3 V, 50% and 85%, was passed. For the 5 with this case's charges, the mean error was +0.05, with a standard deviation of 0.33. Too few have this ion or this ligand to give an error for those.", "scatter": "Independent searches of one solute's outer waters scatter by about 6 kJ/mol, which here is a standard deviation of about 0.08 in the value.", "standard potential against the hydrogen electrode, in V": {"ωB97M-V": 0.88, "PBE0-D3(BJ)": 0.73, "r²SCAN-D4": 0.34}, "agreement": "The 3 methods agree in sign, and span 0.54, or 61% of ωB97M-V's value. They share the structures and the model of the water, whose errors aren't in that spread."}, {"model": "with no outer waters", "equation": "[MoOF₃(OH)(H₂O)] + e⁻ ⇌ [MoOF₃(OH)(H₂O)]⁻", "known_error": "Against 76 potentials that were measured, or follow from measured constants, ωB97M-V's values with no outer waters were 0.47 V off on average (83% of their mean size), with a mean error of +0.43. The other methods' average misses were: PBE0-D3(BJ) 0.36, r²SCAN-D4 0.27, LC-ωPBE-D3(BJ) 0.44, CCSD(T) 0.29 (on 12). Between like-charged cases that differ only in the ion or the ligand, the 104 changes were off by 29% of their measured mean size, and 99% of the 83 of 0.2 V or more had the right sign. Within one oxidation state, the 46 changes were off by 18% of their measured mean size, and 100% of the 35 of 0.2 V or more had the right sign. The check of ωB97M-V, whose marks were 0.3 V, 50% and 85%, was missed. For the 5 with this case's charges, the mean error was +0.32, with a standard deviation of 0.23. Too few have this ion or this ligand to give an error for those.", "standard potential against the hydrogen electrode, in V": {"ωB97M-V": 0.89, "PBE0-D3(BJ)": 0.58, "r²SCAN-D4": 0.2, "LC-ωPBE-D3(BJ)": 0.8}, "agreement": "The 4 methods agree in sign, and span 0.69, or 78% of ωB97M-V's value. They share the structures and the model of the water, whose errors aren't in that spread.", "in_another_continuum": {"ωB97M-V in C-PCM": 0.94}}], "free_energy's_parts_kJ_per_mol, with H₂ as the reductant": {"ωB97M-V energy in a vacuum": 1245.0, "ωB97M-V SMD solvation": -194.4, "the protons' cited hydration": -1112.5, "B3LYP-D4 nuclear motion, with spin and symmetry": -23.8, "total with no outer waters": -85.7, "ωB97M-V change to the model with outer waters": 0.7, "total with 12 outer waters": -85.1}, "species": [{"species": "[MoOF₃(OH)(H₂O)]", "spin": "singlet", "coordination_number": 6, "shape": "distorted octahedral", "opposite_each_other": ["F and F", "F and OH", "H₂O and O"], "bonds_to_the_centre": [{"donor": "F", "B3LYP-D4_lengths_Å": [1.889, 1.889, 1.902], "ωB97M-V_bond_orders": [0.65, 0.65, 0.62]}, {"donor": "O", "B3LYP-D4_lengths_Å": [1.664], "ωB97M-V_bond_orders": [1.96]}, {"donor": "OH", "B3LYP-D4_lengths_Å": [1.853], "ωB97M-V_bond_orders": [1.02]}, {"donor": "H₂O", "B3LYP-D4_lengths_Å": [2.375], "ωB97M-V_bond_orders": [0.17]}], "ωB97M-V_charges_e": {"Mo": 2.11, "F, on average": -0.52, "O": -0.43, "H₂O": 0.12, "OH": -0.24}, "most_positive_proton": {"on": "O", "ωB97M-V_charge_e": 0.44, "B3LYP-D4_bond_length_Å": 0.976}, "ωB97M-V_levels_eV": {"highest filled": -12.228, "lowest empty": -1.544}, "ωB97M-V_dipole_D": 8.76, "ωB97M-V_SMD_solvation_energy_kJ_per_mol": -90.0, "B3LYP-D4_zero_point_energy_kJ_per_mol": 124.8, "symmetry_number": 1, "searched": {"relaxations by the learned potential": 352, "constitutions ranked by DFT": 13, "forms that DFT began to relax": 10}, "B3LYP-D4_harmonic_wavenumbers_cm⁻¹": "51i 132 153 171 202 236 246 277 278 306 307 370 506 535 582 608 612 639 746 1038 1587 3714 3747 3819", "B3LYP-D4_atoms_Å": "Mo 0.000 0.000 0.000; F 0.984 -1.507 -0.613; F -0.221 0.354 -1.843; F 0.943 -0.289 1.611; O -1.460 -0.713 0.360; O 2.109 0.962 -0.519; O -0.409 1.748 0.460; H 0.217 2.493 0.380; H 2.614 1.336 0.222; H 2.135 1.636 -1.218", "its_clusters_with_outer_waters": [{"hydrogen_bonds_given_to_the_outer_waters": 3, "hydrogen_bonds_taken_from_them": 2, "ωB97M-V_charge_on_them_e": 0.27, "B3LYP-D4_bonds_to_the_centre_Å": {"F": [1.893, 1.898, 1.921], "O": [1.674], "OH": [1.825], "H₂O": [2.314]}, "ωB97M-V_chemical_potential_less_that_with_no_outer_waters_kJ_per_mol": 9.4}], "the_first_cluster's_B3LYP-D4_atoms_Å": "Mo 0.000 0.000 0.000; F 1.525 -0.416 -1.092; F -0.948 0.057 -1.638; F 1.333 0.423 1.282; O -0.403 -1.555 0.473; O 0.575 2.105 -0.769; O -1.247 0.941 0.943; H -1.307 1.948 1.256; H 0.908 2.715 -0.059; H -0.207 2.574 -1.164; O -1.928 -4.078 3.077; H -2.619 -3.515 2.641; H -2.401 -4.819 3.484; O -3.687 -2.291 2.011; H -3.286 -1.495 2.438; H -3.534 -2.166 1.062; O -0.632 -1.968 4.400; H 0.253 -2.016 3.970; H -1.089 -2.773 4.070; O -3.610 1.741 -0.635; H -4.229 2.216 -0.061; H -3.037 1.244 -0.023; O -2.289 2.370 4.243; H -3.175 2.652 4.517; H -2.380 1.413 4.002; O 0.463 -4.448 1.745; H 0.797 -5.334 1.949; H -0.418 -4.397 2.189; O -2.348 -0.198 3.253; H -1.928 0.124 2.430; H -1.666 -0.782 3.682; O -1.649 3.229 -1.827; H -2.416 2.776 -1.392; H -1.793 4.180 -1.707; O -1.422 3.244 1.886; H -2.080 3.798 1.436; H -1.794 3.030 2.792; O 1.248 3.744 1.284; H 0.327 3.732 1.626; H 1.417 4.666 1.039; O 1.760 -2.382 3.022; H 1.385 -3.164 2.545; H 2.454 -2.745 3.592; O -1.249 2.245 -4.400; H -1.555 2.909 -5.036; H -1.421 2.645 -3.518"}, {"species": "[MoOF₃(OH)(H₂O)]⁻", "spin": "doublet", "spins_tried": ["doublet"], "ωB97M-V_⟨S²⟩": 0.755, "coordination_number": 6, "shape": "distorted octahedral", "opposite_each_other": ["F and F", "F and OH", "H₂O and O"], "bonds_to_the_centre": [{"donor": "F", "B3LYP-D4_lengths_Å": [1.957, 1.96, 1.975], "ωB97M-V_bond_orders": [0.54, 0.53, 0.5]}, {"donor": "O", "B3LYP-D4_lengths_Å": [1.684], "ωB97M-V_bond_orders": [1.87]}, {"donor": "OH", "B3LYP-D4_lengths_Å": [1.955], "ωB97M-V_bond_orders": [0.7]}, {"donor": "H₂O", "B3LYP-D4_lengths_Å": [2.465], "ωB97M-V_bond_orders": [0.14]}], "ωB97M-V_charges_e": {"Mo": 1.9, "F, on average": -0.63, "H₂O": 0.09, "O": -0.59, "OH": -0.5}, "ωB97M-V_spin_on_the_centre": 0.94, "most_positive_proton": {"on": "O", "ωB97M-V_charge_e": 0.424, "B3LYP-D4_bond_length_Å": 0.971}, "ωB97M-V_levels_eV": {"highest filled": -8.449, "lowest empty": 0.639}, "ωB97M-V_dipole_D": 6.57, "ωB97M-V_SMD_solvation_energy_kJ_per_mol": -284.4, "B3LYP-D4_zero_point_energy_kJ_per_mol": 120.9, "symmetry_number": 1, "searched": {"relaxations by the learned potential": 352, "constitutions ranked by DFT": 12, "forms that DFT began to relax": 18}, "other_forms": [{"form": "[MoOF₃(OH)]⁻", "spin": "doublet", "shape": "trigonal bipyramidal", "donors": {"F": 3, "O": 1, "OH": 1}, "free_energy_above_it_with_no_outer_waters_kJ_per_mol": {"ωB97M-V": -3.3, "PBE0-D3(BJ)": -10.0, "r²SCAN-D4": -3.4, "LC-ωPBE-D3(BJ)": -7.4}}], "B3LYP-D4_harmonic_wavenumbers_cm⁻¹": "95 131 135 152 175 212 214 227 241 268 274 370 393 486 510 525 528 589 784 983 1567 3756 3760 3837", "B3LYP-D4_atoms_Å": "Mo 0.000 0.000 0.000; F -0.466 1.917 -0.095; F 1.786 0.545 0.594; F -1.478 -0.336 -1.239; O 0.959 0.838 -2.110; O -0.694 -0.459 1.464; O 0.812 -1.628 -0.714; H 1.196 1.779 -2.079; H 1.740 -1.751 -0.451; H 1.768 0.380 -2.388", "its_clusters_with_outer_waters": [{"hydrogen_bonds_given_to_the_outer_waters": 2, "hydrogen_bonds_taken_from_them": 5, "ωB97M-V_charge_on_them_e": -0.15, "B3LYP-D4_bonds_to_the_centre_Å": {"F": [1.968, 1.97, 1.994], "O": [1.678], "OH": [1.953], "H₂O": [2.388]}, "ωB97M-V_chemical_potential_less_that_with_no_outer_waters_kJ_per_mol": 3.0}], "the_first_cluster's_B3LYP-D4_atoms_Å": "Mo 0.000 0.000 0.000; F -0.694 1.745 0.671; F 1.826 0.708 0.213; F -1.770 -0.317 -0.799; O 0.190 1.487 -1.860; O -0.144 -0.910 1.403; O 0.696 -1.281 -1.300; H -0.622 1.751 -2.360; H 1.671 -1.458 -1.334; H 0.826 1.189 -2.527; O -0.335 -3.774 -1.790; H -0.061 -2.853 -1.565; H -1.108 -3.671 -2.391; O 0.369 -0.958 -3.961; H 0.460 -1.115 -2.983; H 0.493 -1.831 -4.364; O 3.274 -2.020 -1.850; H 2.937 -2.852 -2.259; H 3.332 -1.380 -2.596; O -4.733 1.099 0.133; H -5.523 1.593 0.396; H -4.075 1.790 -0.143; O 2.098 -4.325 -2.915; H 2.034 -4.274 -3.881; H 1.172 -4.185 -2.588; O -3.532 -0.246 2.238; H -3.992 0.240 1.513; H -4.134 -0.183 2.994; O -2.112 2.121 -3.188; H -2.069 2.642 -4.004; H -2.339 1.198 -3.455; O -2.821 2.897 -0.592; H -2.044 2.537 -0.112; H -2.633 2.698 -1.534; O 3.358 1.796 -1.778; H 2.802 1.441 -1.051; H 2.989 2.673 -1.961; O -2.582 -3.414 -3.426; H -2.593 -2.431 -3.504; H -2.457 -3.733 -4.332; O -2.331 -0.622 -3.434; H -1.405 -0.711 -3.764; H -2.213 -0.579 -2.460; O 3.092 -0.040 -3.838; H 3.126 0.675 -3.160; H 2.140 -0.231 -3.970"}], "notes_on_the_results": {"doubts": ["[MoOF₃(OH)(H₂O)]: Other clusters with outer waters were dropped as DFT relaxed them (in 2 attempts, a hydroxide or hydronium ion split off), so any that lasted may be untypical."]}, "run_times": ["a search by a learned potential (OrbMol-v2, with a cheap continuum), with single points by B3LYP-D4 in C-PCM water in PySCF, 2 runs (3 to 13 atoms): 18 to 111 s each on 8 vCPUs (AMD EPYC).", "relaxation of the likeliest forms by B3LYP-D4 in C-PCM water, in PySCF, 3 runs (3 to 10 atoms): 17 to 204 s each on 4 vCPUs (AMD EPYC, Intel Xeon).", "a search by a learned potential (OrbMol-v2, with a cheap continuum), with single points and forces by B3LYP-D4 in C-PCM water in PySCF, 2 runs (10 to 13 atoms): 142 to 193 s each on 8 vCPUs (AMD EPYC).", "vibrations by B3LYP-D4 in C-PCM water, in PySCF, 4 runs (2 to 10 atoms): 5 to 187 s each on 4 vCPUs (AMD EPYC).", "def2-TZVPD single points in PySCF, in four functionals in SMD water, and in ωB97M-V also in C-PCM and a vacuum, 11 runs (2 to 10 atoms): 5 to 318 s each on 4 vCPUs (AMD EPYC, Intel Xeon).", "a search for forms with more bound waters by a learned potential (OrbMol-v2, with a cheap continuum), with single points by B3LYP-D4 in C-PCM water in PySCF (13 atoms): 30 s on 8 vCPUs (AMD EPYC).", "a search of outer waters by a learned potential (OrbMol-v2, with a cheap continuum), 3 runs (43 to 46 atoms): 712 to 893 s each on 32 vCPUs (AMD EPYC).", "relaxation with outer waters by B3LYP-D4 in C-PCM water, in PySCF, 6 runs (43 to 46 atoms): 996 to 1,548 s each on 16 vCPUs (AMD EPYC).", "a search of outer waters by a learned potential (OrbMol-v2, with a cheap continuum), with a closed-shell stand-in for the centre, 3 runs (43 to 46 atoms): 617 to 1,435 s each on 32 vCPUs (AMD EPYC, Intel Xeon).", "vibrations with outer waters by B3LYP-D4 in C-PCM water, in PySCF, 4 runs (46 atoms): 1,338 to 1,753 s each on 32 vCPUs (AMD EPYC, Intel Xeon).", "def2-TZVPD single points in PySCF, in three functionals in SMD water, 3 runs (43 to 46 atoms): 808 to 1,418 s each on 16 vCPUs (AMD EPYC).", "relaxation of the likeliest forms by B3LYP-D4 in C-PCM water, in PySCF, 2 runs (10 atoms): 285 to 302 s each on 8 vCPUs (AMD EPYC).", "a search by a learned potential (OrbMol-v2, with a cheap continuum and a closed-shell stand-in for the centre), with single points and forces by B3LYP-D4 in C-PCM water in PySCF (10 atoms): 168 s on 8 vCPUs (Intel Xeon).", "vibrations by B3LYP-D4 in C-PCM water, in PySCF (10 atoms): 124 s on 16 vCPUs (AMD EPYC).", "relaxation by B3LYP-D4 in C-PCM water, in PySCF (2 atoms): 17 s on 4 vCPUs (AMD EPYC)."]}